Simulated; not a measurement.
{"material": "amorphous Ge₄₉Se₅₁", "family": "selector and phase-change alloys", "design": {"base": "Ge", "second": "Se", "second_percent": 51, "third": null, "third_percent": 0, "fourth": null, "fourth_percent": 0}, "nominal_atomic_percent": {"Ge": 49.0, "Se": 51.0}, "method": "One cell of this glass, which learned potentials quenched from the melt and DFT then relaxed. One cell's values scatter about the glass's. The melts were cooled under a load, which was chosen to bring six trial glasses near their measured densities. So fast a quench leaves more disorder than a real glass has, and the composition may really crystallise or unmix. VASP then calculated the cells in r²SCAN+rVV10 at one k-point, without spin. A cell counts as relaxed if no force is over 0.15 eV/Å. A learned potential proposes how the ions follow a strain or a field, and directions in which it slides are pinned. That can leave one cell's modulus a fifth too high. The moduli are Voigt's averages, an upper bound. Neighbours are counted within 0.4 Å of the sum of their covalent radii but not across four-membered rings, and their means are over the atoms. The mean bond length averages each kind of bond's median. The formation energy is from the elements' crystals and molecules, whose runs had their own cutoff and k-meshes, with no correction. The electrons' responses are plain r²SCAN's. The spectrum is of independent electrons on a finer mesh, with the empty bands raised by HSE06's shift. Tauc's line is fitted where α is 100,000 to 400,000 per cm. The index is at 1550 nm, from that spectrum alone. The index leaves out the defects' absorption, below the Tauc gap or under 0.25 eV in r²SCAN. A nearly gapless cell's index can be a fifth from the others'.", "check_against_measurements": {"summary": "Against measurements on chalcogenide films and glasses, this method's mean error, and its root-mean-square error in a change, were: density 3% low and 4% (32 cases, and 1 with no value); Young's modulus 14% low and 20% (32 cases); index 7% high and 11% (18 cases); dielectric constant κ 4% high and 24% (8 cases, and 2 with no value); Tauc gap 22% low and 29% (27 cases). Over amorphous materials of all sorts, they were 1% high and 2% for 50 bond lengths, and 1% high and 13% for 53 coordination numbers. Between like materials the Tauc gap did no better than predicting no change. There were too few cases to judge dielectric constant κ. No formation energy or thermal conductivity was compared.", "properties": {"density": {"bar": "met", "least_change_taken_as_resolved": "10%"}, "Young's modulus": {"bar": "missed, with an error in a change of 20%, against a bar of 13% and 44% for predicting no change", "least_change_taken_as_resolved": "22%"}, "refractive index": {"bar": "missed, with an error in a change of 11%, against a bar of 3.5% and 22% for predicting no change", "least_change_taken_as_resolved": "13%"}, "mean bond length": {"bar": "missed, with an error in a change of 2.7% among films, against a bar of 2% and 22% for predicting no change", "least_change_taken_as_resolved": "4%"}, "mean coordination number": {"bar": "missed, with an error in a change of 13% (15% among films), against a bar of 10% and 69% for predicting no change", "least_change_taken_as_resolved": "17%"}}, "failed": {"Tauc gap, between like materials": "an error in a change of 29%, against a bar of 9% and 24% for predicting no change"}}, "atoms_in_the_cell": {"Ge": 49, "Se": 51}, "density_g_per_cm3": 4.756, "youngs_modulus_gpa": 25.899, "mean_coordination": 2.96, "mean_bond_length_angstrom": 2.504, "formation_energy_ev_per_atom": -0.129, "refractive_index": 3.528, "tauc_gap_ev": 0.792, "bulk_modulus_gpa": 19.814, "shear_modulus_gpa": 10.1, "hse06_gap_between_levels_at_gamma_ev": 0.546, "failures": ["It gave no response to a field. Its gap in r²SCAN is under 0.25 eV, which is too narrow for a finite field."], "structure_from_the_learned_potential": {"cubic_cell_side_angstrom": 13.849, "positions_angstrom": {"Ge": [[12.45, 2.934, 5.676], [9.971, 10.763, 10.551], [11.509, 8.238, 13.246], [12.335, 11.008, 7.866], [0.618, 11.175, 4.989], [6.803, 12.677, 11.176], [3.935, 1.835, 7.035], [9.354, 7.447, 9.113], [11.603, 8.403, 5.49], [11.199, 3.542, 9.669], [6.496, 9.174, 3.514], [13.633, 12.802, 10.799], [10.457, 2.336, 13.608], [12.589, 13.678, 4.344], [5.108, 11.548, 7.091], [11.779, 12.199, 0.117], [6.16, 13.096, 2.64], [8.685, 10.468, 0.12], [13.024, 4.085, 11.504], [1.052, 5.564, 6.957], [3.073, 1.074, 11.496], [2.174, 3.47, 8.028], [8.284, 5.792, 7.577], [2.395, 3.348, 4.444], [1.112, 6.951, 13.062], [5.87, 0.094, 13.397], [4.043, 9.354, 3.989], [5.366, 7.913, 6.962], [5.403, 3.716, 10.804], [9.29, 13.787, 5.358], [0.71, 0.566, 0.27], [0.878, 10.501, 0.038], [5.521, 2.778, 3.337], [9.984, 3.741, 5.619], [4.237, 6.348, 0.535], [1.55, 8.155, 7.186], [4.818, 0.083, 9.989], [5.83, 10.205, 0.277], [7.445, 7.154, 2.176], [10.876, 5.846, 0.486], [2.963, 0.199, 3.481], [1.305, 2.809, 11.004], [6.891, 7.948, 13.7], [10.269, 1.644, 2.465], [6.725, 9.181, 10.153], [3.796, 8.749, 0.446], [11.502, 7.476, 7.798], [9.964, 7.542, 3.609], [8.271, 4.19, 11.58]], "Se": [[12.597, 5.332, 7.765], [4.496, 9.487, 8.502], [12.601, 2.143, 3.282], [13.663, 6.399, 11.194], [5.302, 0.436, 4.563], [5.858, 2.042, 9.022], [5.396, 5.798, 2.523], [0.464, 2.006, 8.904], [2.358, 9.111, 2.357], [0.843, 5.095, 4.535], [11.284, 5.657, 2.842], [4.639, 2.286, 12.921], [2.878, 4.496, 10.152], [0.196, 8.577, 5.1], [10.421, 13.101, 3.129], [3.456, 12.987, 8.291], [4.492, 3.925, 5.422], [2.243, 5.091, 0.174], [10.136, 5.661, 10.694], [4.306, 12.807, 1.185], [2.549, 8.629, 12.219], [3.088, 2.55, 2.312], [5.356, 10.748, 11.756], [12.652, 0.583, 12.438], [0.541, 11.952, 7.306], [8.851, 4.37, 0.2], [8.719, 5.803, 5.165], [10.901, 10.655, 6.011], [3.31, 11.276, 5.18], [11.415, 0.733, 6.458], [10.809, 9.766, 1.275], [3.607, 7.42, 5.413], [9.324, 12.32, 12.413], [8.805, 3.458, 7.734], [8.7, 8.543, 12.297], [0.021, 12.427, 1.647], [13.624, 8.069, 0.852], [1.663, 1.358, 5.499], [8.614, 2.215, 4.32], [11.303, 12.566, 9.351], [7.571, 11.342, 3.381], [12.9, 10.762, 12.163], [12.479, 3.961, 0.022], [9.644, 2.15, 11.202], [5.697, 6.255, 12.503], [2.232, 13.017, 12.635], [5.905, 5.863, 8.023], [7.853, 11.161, 9.164], [12.993, 8.965, 8.955], [7.408, 0.778, 1.304], [7.213, 8.882, 5.845]]}}, "structure_relaxed_by_dft": {"cubic_cell_side_angstrom": 13.836, "positions_angstrom": {"Ge": [[12.639, 2.809, 5.706], [10.068, 10.78, 10.495], [11.542, 8.254, 13.197], [12.317, 11.021, 7.743], [0.684, 11.054, 4.84], [6.866, 12.77, 11.086], [3.797, 1.835, 7.145], [9.255, 7.445, 9.138], [11.493, 8.352, 5.545], [10.531, 3.219, 9.632], [6.489, 9.125, 3.605], [0.065, 12.667, 10.679], [10.553, 2.573, 13.562], [12.641, 13.6, 4.186], [5.062, 11.431, 7.224], [11.824, 12.053, 0.126], [6.148, 13.06, 2.634], [8.736, 10.698, 0.104], [12.766, 4.194, 11.528], [0.982, 5.561, 7.16], [2.997, 1.14, 11.399], [2.181, 3.508, 8.242], [8.264, 5.808, 7.51], [2.28, 3.216, 4.552], [1.145, 6.956, 13.084], [5.768, 0.104, 13.289], [4.043, 9.253, 4.055], [5.337, 7.829, 7.02], [5.314, 3.678, 10.692], [9.224, 0.166, 5.084], [0.92, 0.53, 0.188], [1.014, 10.485, 0.081], [5.432, 2.632, 3.354], [10.172, 3.917, 5.447], [4.328, 6.367, 0.56], [1.388, 8.19, 7.266], [4.791, 0.081, 9.985], [5.852, 10.356, 0.266], [7.481, 7.214, 2.173], [10.971, 5.938, 0.61], [2.864, 0.066, 3.482], [0.779, 2.439, 11.258], [6.932, 8.09, 13.693], [10.547, 1.751, 2.26], [6.785, 9.225, 10.165], [3.879, 8.767, 0.518], [11.452, 7.381, 7.857], [9.864, 7.546, 3.669], [7.96, 4.314, 11.738]], "Se": [[12.502, 5.224, 7.946], [4.464, 9.347, 8.619], [12.782, 2.145, 3.212], [13.718, 6.425, 11.176], [5.296, 0.337, 4.592], [5.74, 2.063, 8.824], [5.519, 5.723, 2.507], [0.389, 1.993, 8.911], [2.372, 8.897, 2.436], [0.831, 5.058, 4.69], [11.394, 5.796, 2.984], [4.589, 2.315, 12.911], [3.025, 4.542, 10.252], [0.096, 8.493, 5.114], [10.417, 13.212, 2.888], [3.37, 12.823, 8.428], [4.44, 3.764, 5.478], [2.307, 5.14, 0.265], [9.922, 5.564, 10.62], [4.246, 12.807, 1.192], [2.625, 8.656, 12.287], [2.968, 2.462, 2.386], [5.372, 10.805, 11.69], [12.946, 0.705, 12.125], [0.514, 11.961, 7.135], [8.946, 4.461, 0.357], [8.558, 5.799, 5.076], [10.805, 10.63, 5.966], [3.318, 11.181, 5.244], [11.344, 0.707, 6.313], [10.906, 9.877, 1.256], [3.616, 7.33, 5.451], [9.605, 12.41, 12.35], [8.82, 3.449, 7.558], [8.755, 8.699, 12.296], [0.159, 12.531, 1.69], [13.626, 8.12, 0.861], [1.472, 1.198, 5.538], [8.846, 2.454, 3.935], [11.411, 12.557, 9.306], [7.586, 11.277, 3.344], [13.064, 10.746, 12.132], [12.636, 4.15, 0.204], [8.777, 2.076, 11.115], [5.864, 6.335, 12.492], [2.34, 12.895, 12.48], [5.913, 5.77, 8.048], [7.928, 11.171, 9.117], [13.003, 8.957, 8.871], [7.41, 0.672, 1.213], [7.17, 8.911, 5.96]]}}, "run_times": ["melt and quench on a learned NEP in LAMMPS, and an anneal on PET-MAD-S 1.6, 6 runs (100 atoms): 728 to 749 s each on 4 vCPUs (Intel Xeon).", "r²SCAN+rVV10 relaxation in VASP, 6 runs (100 atoms): 637 to 1,868 s each on 16 vCPUs (AMD EPYC, Intel Xeon).", "r²SCAN response to a field in VASP, 3 runs (100 atoms): 1,366 to 2,094 s each on 16 vCPUs (AMD EPYC, Intel Xeon).", "r²SCAN+rVV10 force constants in VASP, 3 runs (100 atoms): 502 to 652 s each on 16 vCPUs (AMD EPYC).", "r²SCAN+rVV10 elastic constants in VASP, 6 runs (100 atoms): 637 to 1,465 s each on 16 vCPUs (AMD EPYC, Intel Xeon).", "HSE06 levels in VASP, 4 runs (100 atoms): 91 to 178 s each on 16 vCPUs (AMD EPYC, Intel Xeon).", "r²SCAN optical spectrum in VASP, 4 runs (100 atoms): 402 to 771 s each on 16 vCPUs (AMD EPYC, Intel Xeon).", "r²SCAN response to a field in VASP, with no result: 102 s on 16 vCPUs (Intel Xeon)."]}